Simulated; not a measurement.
{"formula": "Na2ZnSn2S6", "space_group": "Fdd2", "property": "relaxed structure and ground state", "method": {"name": "r²SCAN+D4", "program": "dft", "in_general": "The crystal is relaxed with density functional theory in a plane-wave PAW code, using r²SCAN+D4, with spin. That is r²SCAN, a meta-GGA functional, with the D4 correction for dispersion forces. DFT starts from a learned potential's guess (PET-MAD or PET-OMat) where that lies near the starting structure, and from the starting structure too where the guess goes far. A few collinear magnetic orders are tried wherever a moment survives, and the relaxation keeps the starting symmetry unless such an order lowers it. All this is at 0 K, for perfectly ordered crystals, without zero-point energy, spin–orbit coupling or a Hubbard U. D4 adds an attraction between pairs of atoms, whose strength goes by their elements, their numbers of neighbours and their estimated charges, and a term for triples. For many elements the pairs' strength can change abruptly with the number of neighbours, which put steps of up to 40 meV per atom in the energies of their measured crystals as we scaled the cells. Such steps turned up with Be, Na, Mg, K, Ca, Cr, Mn, Fe, Co, Ni, Rb, Sr, Tc, Ru, Pd, In, Sn, Cs, Ba, Eu, Re, Os, Tl and Pb, though seldom with some of them. Smaller ones, of up to about 7 meV per atom, also turned up with some of the other elements, most often Mo and W."}, "notes": ["The dispersion term of r²SCAN+D4 can change abruptly with an atom's number of neighbours. As we scaled measured crystals' cells, this put steps of up to 18 meV per atom in the energies of some with Na, and of up to 7 meV per atom in the energies of some with Sn. We didn't check this crystal or its elements' references for such a step. One could make its cell and energy wrong."], "values": {"volume_Å3_per_atom": 25.41, "density_g_per_cm3": 3.21, "formation_energy_eV_per_atom": -0.862, "band_gap_eV": 2.22, "least_direct_gap_eV": 2.22, "magnetic_order": "none"}, "structure": {"cell": {"a": 13.004, "b": 23.618, "c": 7.281}, "sites": [["Na", "16b", 0.0816, 0.2038, 0], ["Zn", "8a", 0, 0, 0.2385], ["Sn", "16b", 0.1217, 0.1119, 0.5122], ["S", "16b", 0.0391, 0.422, 0.5553], ["S", "16b", 0.0566, 0.364, 0.0732], ["S", "16b", 0.1045, 0.2663, 0.6714]], "relaxed_in": "r²SCAN+D4", "starting_structure": "a measured one from the Crystallography Open Database", "before_relaxation": {"space_group": "Fdd2", "cell": {"a": 12.951, "b": 23.58, "c": 7.285}, "sites": [["Na", "16b", 0.0803, 0.2028, 0], ["Zn", "8a", 0, 0, 0.2381], ["Sn", "16b", 0.1234, 0.1115, 0.511], ["S", "16b", 0.0374, 0.4209, 0.5546], ["S", "16b", 0.0545, 0.364, 0.0696], ["S", "16b", 0.1035, 0.266, 0.6728]]}}, "measured": ["Measured at an unlisted temperature: a = 12.951 Å, b = 23.580 Å and c = 7.285 Å (Yohannan and Vidyasagar, Journal of Solid State Chemistry, 2016; COD 1561496). The relaxed volume is 0.5% larger. In the measured cell, the relaxed fractional coordinates put every atom within 0.04 Å of its measured place."], "notes_on_the_results": {"notes": ["Relaxed Na₂ZnSn₂S₆: space group Fdd2, 22 atoms in the primitive cell, 25.41 Å³ per atom, 3.21 g/cm³", "Neighbours: Na has 5 S (4 at 2.81 to 2.89 and 1 at 3.39 Å) [2 more S at 3.83 to 3.93 Å]. Zn has 4 S (2 at 2.33 and 2 at 2.34 Å) [ZnS₄ tetrahedron]. Sn has 4 S (2 at 2.37, 1 at 2.43 and 1 at 2.45 Å) [SnS₄ tetrahedron, angles 101 to 116°]. S1 has 1 Zn at 2.33 Å, 1 Sn at 2.37 Å (Zn–S–Sn 102°) and 2 Na at 2.89 and 3.39 Å. S2 has 2 Sn at 2.43 and 2.45 Å (101° apart) and 1 Na at 2.88 Å. S3 has 1 Zn at 2.34 Å, 1 Sn at 2.37 Å (Zn–S–Sn 102°) and 2 Na at 2.81 and 2.83 Å. The shortest Zn–Sn distance is 3.67 Å, Na–Sn 3.67 Å and Sn–Sn 3.78 Å.", "Formation energy: −0.862 eV per atom, from bcc Na (space group Im-3m), hcp Zn (space group P6_3/mmc), grey Sn (space group Fd-3m) and orthorhombic S₈ (space group Fddd).", "Magnetism: no moments survive from a start with parallel spins.", "Band gap (r²SCAN+D4): 2.22 eV, direct, at Γ."]}, "run_times": {"this_calculation": ["r²SCAN+D4 single point (22 atoms, 20 k-points, spin-polarised): 35 s on 4 vCPUs (AMD EPYC).", "r²SCAN+D4 single point (22 atoms, 75 k-points): 10 s on 16 vCPUs (AMD EPYC).", "r²SCAN+D4 relaxation (22 atoms, 20 k-points, 10 steps): 19 s on 16 vCPUs (AMD EPYC).", "r²SCAN+D4 single point with band energies (22 atoms, 20 k-points, bands at 27 k-points): 11 s on 16 vCPUs (AMD EPYC).", "r²SCAN+D4 single point with band energies, 2 runs (22 atoms, 20 k-points): 18 s (bands at 7 k-points) and 19 s (bands at 8 k-points) on 4 vCPUs (AMD EPYC).", "Together these used 15 vCPU-minutes."]}}